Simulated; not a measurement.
{"formula": "ZrV2F8", "space_group": "C2/m", "property": "band gap and magnetic moments under pressure", "method": {"name": "r²SCAN+U (U = 1 eV on V), from cells of slightly less and more volume with the shape and atoms relaxed, at 0 K", "program": "dft", "known_error": "In our tests of r²SCAN on nine mostly stiff crystals without moments, the gap's dE/d ln V was on average 1.0 eV from the measured one and its dE/dP 7 meV per GPa, though a soft crystal's error per GPa can be many times that, and those tests say nothing of a magnet's slopes."}, "notes": ["The remaining notes are on the crystal's structure and ground state.", "In our tests on five chlorides and bromides, the gap in r²SCAN with a U was up to 1.5 eV too narrow. We have tested no fluoride, whose gap may be several eV too narrow.", "r²SCAN+U can choose the wrong magnetic order, or give one to a crystal that really has none."], "caution": "Some of these results are doubtful; see the notes after them.", "values": {"gap_slope_with_pressure_meV_per_GPa": -7.8, "gap_slope_with_log_volume_eV": 0.48, "least_direct_gap_slope_with_log_volume_eV": null, "log_moment_slope_with_log_volume": 0.08, "hydrostatic_bulk_modulus_GPa": 61.3}, "structure": {"cell": {"a": 9.598, "b": 7.115, "c": 4.283, "beta": 93.9}, "sites": [["Zr", "2a", 0, 0, 0], ["V", "4i", 0.3824, 0, 0.737], ["F", "4i", 0.1679, 0, 0.7445], ["F", "4i", 0.4003, 0, 0.2404], ["F", "8j", 0.099, 0.2093, 0.2457]], "relaxed_in": "r²SCAN+U (U = 1 eV on V)", "starting_structure": "a calculated one from the Alexandria database"}, "ground_state": {"method": "r²SCAN+U", "program": "dft", "energy_above_hull_meV_per_atom": 60, "band_gap_eV": 1.97, "magnetic_order": "antiferromagnetic"}, "notes_on_the_results": {"notes": ["With 2% less and more volume (steps of 0.02 in ln V), and the shape and atoms relaxed, in the same magnetic order, the pressure changes by +1.24 and −1.21 GPa, which is a bulk modulus of 61.3 GPa. Each 1% of volume changes a by 0.55%, b by 0.13% and c by 0.25%, and the angles too.", "The r²SCAN+U gap changes by −6 meV when squeezed and by +13 meV when stretched, so dE/d ln V is 0.48 eV and dE/dP is −7.8 meV per GPa. The two sides differ, so that slope is rough.", "The least direct gap changes by +3 meV when squeezed and by +5 meV when stretched. Those make no single slope. The squeezed side alone gives a dE/d ln V of −0.17 eV and the stretched side 0.25, and neither counts as a result.", "The integral of the spin density's size, which is 0.54 μB per atom, changes by −0.16% when squeezed and by +0.15% when stretched, so d ln m/d ln V is 0.08.", "A slope of under 1 eV in the volume is within the method's error, so even its sign is unsure."]}, "run_times": {"this_property": ["r²SCAN+U relaxation in a fixed cell, 9 runs (11 atoms, 288 k-points, spin-polarised): from 19 s (2 steps) to 65 s (4 steps) on 16 vCPUs, summing to 4.7 min.", "r²SCAN+U single point with band energies, 3 runs (11 atoms, 288 k-points, spin-polarised): from 17 s to 18 s (both of those: bands at 44 k-points) on 16 vCPUs (AMD EPYC), summing to 52 s.", "Together these used 89 vCPU-minutes."]}}